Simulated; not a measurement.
{"formula": "HfTiN2", "space_group": "P4/mmm", "property": "core-level shift in X-ray photoemission", "of": {"line": "Hf 4f", "reference": "hafnium, in space group 194"}, "method": {"name": "r²SCAN without spin–orbit coupling, with a core electron lifted to the Fermi level on one atom in a supercell of 32 atoms, and the valence electrons relaxed (ΔSCF). Our own script subtracts the reference crystal's result", "program": "VASP 6.6.1", "known_error": "In our tests on 43 lines of metals it missed the measured shifts by 0.3 eV on average, and Pd's and Pt's in intermetallics were about 0.6 too high."}, "notes": ["A positive shift is a higher binding energy than the reference's. The initial-state part is from the level's depth in the ground state, and the screening part is positive where the hole is screened less well than in the reference. Satellites, vibrations and surfaces are left out.", "The level's depth is from the crystal's own cell, and the screening part from two runs of the supercell with the same settings, with the hole and without. There the hole's atom is a species of its own, and the others may have softer PAW files.", "The reference was calculated at its measured structure."], "structure": {"cell": {"a": 3.116, "c": 4.395}, "sites": [["Hf", "1a", 0, 0, 0], ["Ti", "1d", 0.5, 0.5, 0.5], ["N", "1b", 0, 0, 0.5], ["N", "1c", 0.5, 0.5, 0]], "relaxed_in": "r²SCAN", "starting_structure": "an ordered model of a disordered alloy, made by putting other elements into a structure from the Materials Project or the Crystallography Open Database and relaxing it with the learned potential PET-OMat"}, "values": {"binding_energy_from_the_fermi_level_eV": 14.78, "binding_energy_shift_eV": 0.58, "initial_state_part_eV": 0.3, "screening_part_eV": 0.29, "counted_from": "the Fermi level", "reference_counted_from": "the Fermi level"}, "ground_state": {"method": "r²SCAN", "program": "our DFT code", "energy_above_hull_meV_per_atom": 46, "magnetic_order": "none"}, "notes_on_the_results": {"notes": ["The remaining notes are on the crystal's structure and ground state.", "Another structure of this formula, one from Alexandria in space group I4_1/amd, lies 6 meV per atom below the crystal."]}, "run_times": {"this_property": ["VASP, r²SCAN ground state with its core levels, 2 runs: 29 s (2 atoms, 5,733 k-points) and 51 s (4 atoms, 4,840 k-points) on 16 vCPUs (AMD EPYC).", "VASP, r²SCAN ΔSCF core-level binding energy from a ground state and a core-hole run, 2 runs: 3.5 min (32 atoms, 4×4×4 k-mesh) and 8.0 min (36 atoms, 48 k-points) on 16 vCPUs (AMD EPYC).", "Together these used 3.4 vCPU-hours.", "Its runs, timed or not, include those on its reference."]}}